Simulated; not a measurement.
{"formula": "Cu2In2TeS3", "space_group": "C2", "property": "point defect", "of": {"defect": "Te on S's site", "site": ["S", "4c", 0.2498, 0.7282, 0.7255]}, "method": {"name": "DD-RSH-CAM supercell at one k-point, with the atoms held where r²SCAN left them after a search in PBEsol, and corrected for its size", "program": "VASP 6.6.1, with our DFT code for the band gap and the permittivities, and pydefect 0.10.1 for the correction"}, "notes": ["Those differ slightly, which adds to the error of any difference between the runs, and can by itself fail a check.", "An electron that might trap itself beside it wasn't sought. Only the nearest neighbours are listed, so longer bonds may be left out.", "The remaining notes are on the crystal's structure and ground state.", "r²SCAN puts Cu's and Ag's filled d levels too high, so such a compound's gap is typically 0.6 to 1.1 eV too narrow, and can close."], "caution": "Some of these results are doubtful; see the notes after them.", "structure": {"cell": {"a": 12.778, "b": 5.715, "c": 5.678, "beta": 116.22}, "sites": [["Cu", "4c", 0.1382, 0, 0.415], ["In", "4c", 0.1297, 0.4597, 0.8648], ["Te", "2a", 0, 0.7695, 0], ["S", "2b", 0, 0.1974, 0.5], ["S", "4c", 0.2498, 0.7282, 0.7255]], "relaxed_in": "r²SCAN", "starting_structure": "a calculated one from the Open Quantum Materials Database"}, "values": {"host_band_gap_eV": 1.33, "stable_charges": [0], "transition_levels": []}, "ground_state": {"method": "r²SCAN", "program": "our DFT code", "energy_above_hull_meV_per_atom": 29, "magnetic_order": "none"}, "notes_on_the_results": {"notes": ["Charges from +2 to −2 were calculated, in a supercell of 48 atoms whose images lie 10.7 Å apart. There, at one mean-value k-point, away from Γ, VASP relaxed 16 defect structures with PBEsol, and then, with r²SCAN, the best at each charge that the defect held. A relaxation stops, often at its first step in the second functional, once it is predicted to gain under 4 meV more in the first or 8 meV in the second, and that gain is counted. One that runs out of steps may have up to 50 meV left. The size correction (after Kumagai and Oba) uses a static permittivity of 11.4 to 12.5 by axis, from our DFT code's perturbation theory with r²SCAN. That functional gives this crystal a direct gap of only 0.34 eV, so the permittivity is a rough one, from a coarse k-mesh that avoids the points of high symmetry. Of two sites it is on the one that is lowest at a charge of 0, by 0.15 eV in PBEsol. Its other charges were started only there, and on another site its levels may differ.", "VASP then ran DD-RSH-CAM on one of the defect's structures and on the perfect cell, with the atoms held. Those are the states that were stable in r²SCAN or might become so, and the hybrid hasn't tested any other charge. The valence-band top is the perfect cell's highest level, moved by r²SCAN's step from its k-point to the true top, and the gap of 1.3 eV is DD-RSH-CAM's by our DFT code. These values leave out spin–orbit coupling, which narrows the ground state's gap by 0.02 eV. DD-RSH-CAM's share of exact exchange falls from 100% at short range to 10% at long range, which is the inverse of the crystal's electronic permittivity, and is half way between at 0.4 Å. In our tests DD-RSH-CAM gives Cu₂O its measured gap, but makes those of CuCl, CuBr and CuI 0.5 to 0.8 eV too wide.", "The defect is neutral at every Fermi level, with no level found in the gap. No positive state was found to be stable in the gap. No negative state was found to be stable in the gap.", "Counting from the valence-band top, the study from r²SCAN's energies, in HSE06's gap of 1.0 eV, has no level in the gap.", "At a charge of 0, it has 2 Cu at 2.56 to 2.59 Å and 2 In at 2.79 Å, where S had 2 Cu at 2.32 Å and 2 In at 2.53 Å."], "on_the_method": {"known_error": "This sort of defect wasn't checked systematically, but donors' levels deeper than 0.1 eV were 0.4 eV from measured ones on average, and anion vacancies' 0.2 eV."}}, "run_times": {"this_property": ["Our DFT code, r²SCAN DFPT permittivity and Born charges with their ground state (8 atoms, 200 k-points, 9×9×9 k-mesh for the density and further k-points of its own for the field's response): 3.0 min on 16 vCPUs (AMD EPYC).", "Our DFT code, RPA@r²SCAN dielectric matrix at one q-point with its ground state (8 atoms, 4 k-points, 776 empty bands, 150 eV screening cutoff): 14 s on 16 vCPUs (AMD EPYC).", "Our DFT code, DD-RSH-CAM single point (8 atoms, 75 k-points): 91 s on 16 vCPUs (AMD EPYC).", "Our DFT code, r²SCAN single point (8 atoms, 48 k-points): 7 s on 4 vCPUs (Intel Xeon 6975P-C).", "Our DFT code, HSE06 single point (8 atoms, 75 k-points): 71 s on 16 vCPUs (AMD EPYC).", "Our DFT code, r²SCAN single point with band energies (8 atoms, 5×5×5 k-mesh, bands at 4 k-points): 12 s on 4 vCPUs (AMD EPYC).", "Our DFT code, r²SCAN DFPT permittivity and Born charges with their ground state (8 atoms, 48 k-points): 5.6 min on 4 vCPUs (Intel Xeon 6975P-C).", "Our DFT code, r²SCAN DFPT Γ-point phonons with their ground state (8 atoms, 48 k-points): 58 min on 4 vCPUs (Intel Xeon 6975P-C).", "pydefect, finite-size charge corrections, 12 runs: 2 to 3 s each on 4 vCPUs (Intel Xeon), summing to 28 s.", "Its runs, timed or not, include those on the perfect crystal, and the semilocal search for the defect's structures."]}}